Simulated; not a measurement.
{"formula": "CaW2O6", "space_group": "Pmn2_1", "property": "magnetic ground state among collinear orders", "method": {"name": "r²SCAN", "program": "dft", "known_error": "On oxides and halides that come out as metals without a U in our tests, it told rightly whether a magnet has a net moment or is an antiferromagnet in 25 of 44, and gave moments to 32 of 38 that have no magnetic order. Its competing phases and elements may have used any of our builds. Put on one zero, their energies agreed within 0.13 meV per atom in nine of ten, but about one magnetic run in fifty ended in another state."}, "notes": ["The values leave out spin–orbit coupling."], "caution": "Some of these results are doubtful; see the notes after them.", "structure": {"cell": {"a": 7.701, "b": 5.431, "c": 5.408}, "sites": [["Ca", "2a", 0, 0.2257, 0], ["W", "4b", 0.2499, 0.7481, 0.0007], ["O", "2a", 0, 0.256, 0.4584], ["O", "2a", 0, 0.7554, 0.0351], ["O", "4b", 0.2277, 0.4659, 0.7851], ["O", "4b", 0.2335, 0.9708, 0.7212]], "relaxed_in": "r²SCAN", "starting_structure": "a calculated one from the Materials Project"}, "values": {"magnetic_order": "none", "kind_of_order_is_decided_in_this_method": true, "net_moment_μB_per_formula_unit": 0.0}, "ground_state": {"method": "r²SCAN", "program": "dft", "energy_above_hull_meV_per_atom": 70}, "notes_on_the_results": {"notes": ["In r²SCAN+U the crystal comes out antiferromagnetic instead.", "The crystal's relaxation began in space group P1 with 18 atoms in the primitive cell, and ended within 0.03 Å of the higher symmetry of space group Pmn2_1.", "No lower state came from starting with parallel or opposed spins."]}}